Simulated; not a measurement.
{"formula": "La3BiTe3", "space_group": "R-3", "property": "Seebeck coefficient against doping and temperature", "of": {"carriers": "electrons"}, "method": {"name": "Boltzmann equation at a constant relaxation time, on HSE06's bands with spin–orbit coupling, as our own script fitted them to its levels and r²SCAN's", "program": "The DFT code and BoltzTraP2 26.3.1", "known_error": "In our tests on 16 doped crystals with gaps under 1 eV in r²SCAN, it missed 66 measured coefficients by 20 μV/K in the median, and nine in ten by under 70."}, "notes": ["BoltzTraP2 interpolated the bands from 159 k-points that symmetry leaves distinct, and misses further points near the edges by about 3 meV.", "The undoped values hang on the gap, and the coefficient above all on the assumption that electrons and holes have the same relaxation time. At 300 K they hold only for a perfect crystal, since a real one's defects can outnumber so few carriers.", "Each mass is that of one parabolic band with as many electrons and the same conductivity or Seebeck coefficient. Those are of the electrons alone, and count the undoped crystal's own among them.", "The values without an axis are for grains of all orientations side by side.", "While one sign of carrier conducts, the coefficient depends on how the relaxation time changes with energy, and not on its length. The second set of values has scattering in proportion to the density of states, which in doped crystals missed measurements by more, nearly always falling short, and sometimes had the wrong sign.", "The highest power factor is sought among the dopings of 10¹⁷ to 10²¹ per cm³ that give the coefficient the carriers' own sign, and leave the Fermi level within 0.5 eV of the gap.", "Doping only moves the Fermi level in the static crystal's bands, which is crude at 10²¹ per cm³. Phonon drag and polarons are left out, and whether the crystal can be so doped or so heated isn't calculated.", "The remaining notes are on the crystal's structure and ground state.", "The ground state's two gaps alone don't show whether spin–orbit coupling has inverted the bands.", "Without spin–orbit coupling, the gap in r²SCAN+rVV10 of a compound of Pb, Bi or Po can be far wider than the real one, as it is in PbTe and Bi₂Te₃.", "With spin–orbit coupling a gap in r²SCAN+rVV10 is usually too narrow, unless the bands are inverted, so it needn't be nearer the real one than the gap without."], "structure": {"cell": {"a": 9.545, "c": 19.482}, "sites": [["La", "18f", 0.0128, 0.3855, 0.4215], ["Bi", "6c", 0, 0, 0.1613], ["Te", "18f", 0.0094, 0.2748, 0.5916]], "relaxed_in": "r²SCAN+rVV10", "starting_structure": "a calculated one from the Alexandria database"}, "values": {"net_doping_per_cm3": [1e+18, 1e+19, 1e+20, 1e+21], "seebeck_coefficient_microvolt_per_K": {"300 K": [-437, -246, -93, -34], "600 K": [-387, -346, -172, -61], "900 K": [-114, -281, -228, -85]}, "seebeck_coefficient_with_scattering_by_density_of_states_microvolt_per_K": {"300 K": [-370, -182, -41, 10], "600 K": [-373, -270, -95, 7], "900 K": [-161, -246, -143, -10]}, "seebeck_coefficient_by_axis_microvolt_per_K": {"a": {"300 K": [-434, -242, -91, -41], "600 K": [-308, -341, -169, -68], "900 K": [2, -218, -226, -88]}, "c": {"300 K": [-442, -250, -97, -25], "600 K": [-519, -353, -176, -52], "900 K": [-399, -384, -230, -82]}}, "conductivity_over_relaxation_time_1e18_per_ohm_m_s": {"300 K": [0.062, 0.6, 5.0, 28], "600 K": [0.067, 0.49, 4.3, 25], "900 K": [0.38, 0.55, 3.5, 22]}, "conductivity_over_relaxation_time_by_axis_1e18_per_ohm_m_s": {"a": {"300 K": [0.056, 0.54, 4.4, 23], "600 K": [0.063, 0.42, 3.7, 22], "900 K": [0.4, 0.51, 3.0, 19]}, "c": {"300 K": [0.074, 0.73, 6.4, 37], "600 K": [0.075, 0.61, 5.5, 32], "900 K": [0.33, 0.62, 4.5, 28]}}, "undoped_seebeck_coefficient_microvolt_per_K": {"300 K": -118, "600 K": -80, "900 K": -83}, "undoped_seebeck_coefficient_with_scattering_by_density_of_states_microvolt_per_K": {"300 K": -332, "600 K": -198, "900 K": -141}, "undoped_seebeck_coefficient_by_axis_microvolt_per_K": {"a": {"300 K": 129, "600 K": 77, "900 K": 35}, "c": {"300 K": -900, "600 K": -530, "900 K": -396}}, "undoped_conductivity_over_relaxation_time_1e18_per_ohm_m_s": {"300 K": 0.00013, "600 K": 0.043, "900 K": 0.37}, "undoped_conductivity_over_relaxation_time_by_axis_1e18_per_ohm_m_s": {"a": {"300 K": 0.00015, "600 K": 0.048, "900 K": 0.4}, "c": {"300 K": 9.3e-05, "600 K": 0.033, "900 K": 0.3}}, "undoped_carriers_of_each_sign_per_cm3": {"300 K": 1200000000000000.0, "600 K": 5e+17, "900 K": 5.7e+18}, "fermi_level_above_the_conduction_band_bottom_eV": {"300 K": [-0.07, 0.0, 0.1, 0.32], "600 K": [-0.19, -0.08, 0.07, 0.3], "900 K": [-0.22, -0.16, 0.01, 0.28]}, "conductivity_mass_in_electron_masses": {"300 K": [0.46, 0.47, 0.56, 1.0], "600 K": [0.57, 0.58, 0.66, 1.1], "900 K": [0.74, 0.74, 0.8, 1.3]}, "seebeck_mass_in_electron_masses": {"300 K": [0.64, 0.65, 0.72, 1.1], "600 K": [0.74, 0.75, 0.81, 1.0], "900 K": [0.85, 0.85, 0.89, 1.0]}, "highest_power_factor_over_relaxation_time_1e10_W_per_m_K2_s": {"300 K": 4.8, "600 K": 13, "900 K": 22}, "doping_at_that_power_factor_per_cm3": {"300 K": 5e+19, "600 K": 2e+20, "900 K": 3e+20}, "seebeck_coefficient_at_that_power_factor_microvolt_per_K": {"300 K": -136, "600 K": -124, "900 K": -151}, "gap_of_these_bands_eV": 0.49}, "ground_state": {"method": "r²SCAN+rVV10", "program": "dft", "energy_above_hull_meV_per_atom": 106, "magnetic_order": "none"}, "notes_on_the_results": {"notes": ["The bands are r²SCAN's, corrected by a fit to HSE06's own levels at 33 k-points. Near the edges the fit misses a point that is left out of it by about 3 meV, on average.", "The bands have a gap of 0.49 eV, against a gap of 0.38 eV in r²SCAN with spin–orbit coupling. HSE06 was made self-consistent on a thin k-mesh, which can widen a narrow gap by about 0.05 eV. HSE06 places f bands only roughly, so these results would be unreliable if the narrow f bands of La lay near a band edge, which this calculation doesn't tell.", "Within 0.3 eV of their bottom, the conduction bands have minima at a point near k = (0, 0, 1.12) (2 valleys). Here k is in the reciprocal axes of the conventional cell. Valleys with a barrier of under 15 meV between them count as one.", "The undoped crystal's own electrons and holes change the coefficient by 10 μV/K or more up to 10¹⁸ per cm³ at 600 K and up to 10¹⁹ at 900 K, and the second set's often at heavier doping and lower temperature too. Those values hang on the gap, and on giving electrons and holes the same relaxation time."]}, "run_times": {"this_property": ["r²SCAN single point, 2 runs (14 atoms): 21 s (3×3×3 k-mesh) and 50 s (80 k-points) on 4 vCPUs (AMD EPYC).", "r²SCAN single point with band energies, 3 runs (14 atoms, 50 k-points): from 12 s to 30 s (both of those: bands at 45 k-points) on 16 vCPUs (AMD EPYC), summing to 58 s.", "r²SCAN+SOC single point with band energies, 7 runs (14 atoms, 50 k-points): from 74 s (bands at 3 k-points) to 14 min (bands at 57 k-points) on 16 vCPUs (AMD EPYC), summing to 42 min.", "Gaussian-process model of a hybrid's correction to the bands, 3 runs: 1 to 2 s each on 4 vCPUs (AMD EPYC), summing to 4 s.", "HSE06+SOC single point with band energies, 4 runs (14 atoms, 9 k-points, light settings): from 7.4 min (bands at 6 k-points) to 39 min (bands at 9 k-points) on 32 vCPUs, summing to 85 min.", "BoltzTraP2, band interpolation and Boltzmann transport (14 atoms, 8 bands, 159 irreducible k-points): 6 s on 4 vCPUs (AMD EPYC).", "BoltzTraP2, band interpolation and search for valleys (14 atoms, 8 bands, 159 irreducible k-points): 4 s on 4 vCPUs (AMD EPYC).", "Together these used 57 vCPU-hours."]}}